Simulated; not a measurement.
{"formula": "CrTe2", "space_group": "P-3m1", "property": "sound speeds, the Debye temperature, and rough estimates of the thermal conductivity", "method": {"name": "Christoffel's equation for sound, starting from the crystal as relaxed in BEEF-vdW", "program": "VASP 6.6.1", "run_in": "BEEF-vdW", "by_quantity": ["Debye temperature, longitudinal speed of sound, transverse speed of sound: BEEF-vdW, from the elastic constants"], "in_general": "The elastic constants, from strained cells in the ground state's own method, give the speeds and the Debye temperature. Cahill's model gives the conductivity of a glass, and Slack's formula a rough one for the crystal, with no scattering calculated and the anharmonicity guessed from Poisson's ratio. In our test on 51 measured crystals, with r²SCAN's elastic constants, Slack's was typically off by a factor of 2.6, either way. The ground state's own program gives the stresses. Our own scripts fit the elastic constants to them, and apply the published formulas.", "caveats": ["The ground state's runs didn't search the filling of the open d or f shell, so a state of lower energy, perhaps with a gap, may have been missed."]}, "structure": {"cell": {"a": 3.873, "c": 6.306}, "sites": [["Cr", "1a", 0, 0, 0], ["Te", "2d", "1/3", "2/3", 0.2475]], "relaxed_in": "BEEF-vdW", "starting_structure": "a calculated one from the Materials Project"}, "values": {"longitudinal_sound_speed_of_a_polycrystal_in_km/s": 2.77, "shear_sound_speed_of_a_polycrystal_in_km/s": 1.45, "Debye_mean_of_the_sound_speeds_in_km/s": 1.57, "highest_sound_speed_in_any_direction_in_km/s": 3.19, "lowest_sound_speed_in_any_direction_in_km/s": 1.12, "acoustic_impedance_of_a_polycrystal_in_MRayl": 17.2, "Debye_temperature_from_the_elastic_constants_in_K": 156, "least_lattice_thermal_conductivity_at_300_K_by_Cahill's_model_in_W/(m_K)": 0.34, "lattice_thermal_conductivity_at_300_K_by_Slack's_formula_in_W/(m_K)": null}, "notes_on_the_results": {"notes": ["Sound, from the elastic constants by VASP's BEEF-vdW: in a polycrystal 2.77 km/s lengthwise and 1.45 in shear, from a bulk modulus of 30.2 GPa, a shear modulus of 13.1 GPa and a density of 6.23 g/cm³. Its acoustic impedance is 17.2 MRayl.", "The three waves' speeds in km/s are 3.16, 1.90 and 1.12 along a; 2.42, 1.22 and 1.22 along c. Over all directions they range from 1.12 to 3.19.", "Debye temperature: 156 K, from a mean speed of 1.57 km/s, which is over the single crystal's directions and weights the slowest waves most.", "Cahill's model gives 0.34 W/(m K) at 300 K for the conductivity that its lattice would have as a glass, which is roughly the least that it could have.", "In BEEF-vdW it is a metal, whose electrons carry and scatter heat, so Slack's estimate is left out."]}, "run_times": {"this_calculation": ["The learned potential PET-OMat, finite-difference Hessian to precondition DFT's relaxation, 5 runs (3 atoms): 11 to 12 s each on 4 vCPUs (AMD EPYC), summing to 56 s.", "VASP, BEEF-vdW relaxation in a fixed cell for the elastic constants, 5 runs (3 atoms, 4,332 k-points, spin-polarised): from 5.9 min (2 steps) to 35 min (4 steps) on 16 vCPUs (AMD EPYC), summing to 2.0 h.", "Together these used 33 vCPU-hours."]}}